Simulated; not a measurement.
{"formula": "Sr3BrCl5", "space_group": "C2/m", "property": "orbital make-up of the electronic states", "method": {"name": "r²SCAN+rVV10, with Löwdin's projections of the states", "program": "our DFT code", "known_error": "In our tests on 61 crystals, our DFT code and VASP agreed within 0.05 eV on a centre and 1 point on a share nine times in ten, but another choice of orbitals often changes a share by 10 to 60% of itself, and typically moves a centre by 0.1 eV, or by 0.3 for an early metal's d and 0.7 for a metal's p."}, "notes": ["Our DFT code projects the states on free atoms' orbitals, made orthogonal by Löwdin's method, and our own script averages over energy, so counts and shares are approximate.", "A shell's centre is the mean energy of the middle 80% of its filled states, over all its element's atoms, and its marks are the means around their 10% and 90% points. Its count includes its share of the bonds, so a formally empty shell has one too.", "Energies are from the valence-band top, and states are counted down to −17 eV. A shell may have gaps between its marks, so its centre is a mean and needn't be a level. Weight in a distant band can pull a mark far out, and the centre too.", "The shares of the highest filled and the lowest empty state are means over any states that are degenerate with them. Those within 0.3 eV can differ, since a flatter band nearby can outweigh that state.", "The empty d shell of Sr is projected on for the shares, and not for the counts.", "The d shell of Sr is wide enough to take in part of the neighbours' states, so its weight in the filled states can be too high.", "These states are calculated without spin–orbit coupling, which would split Br 4p.", "The remaining notes are on the crystal's structure and ground state.", "The gap of a halide in r²SCAN+rVV10 is typically 25 to 35% too narrow, by our tests."], "caution": "Some of these results are doubtful; see the notes after them.", "structure": {"cell": {"a": 13.197, "b": 9.38, "c": 10.581, "beta": 111.96}, "sites": [["Sr", "2a", 0, 0, 0], ["Sr", "2c", 0, 0, 0.5], ["Sr", "4i", 0.3311, 0, 0.8304], ["Sr", "4i", 0.3467, 0, 0.3222], ["Br", "4i", 0.1133, 0, 0.3044], ["Cl", "4g", 0, 0.3075, 0], ["Cl", "4i", 0.2294, 0, 0.03], ["Cl", "4i", 0.4226, 0, 0.6197], ["Cl", "8j", 0.1601, 0.195, 0.6754]], "relaxed_in": "r²SCAN+rVV10", "starting_structure": "a calculated one from the Alexandria database"}, "values": {"filled_shells": {"Br 4p": {"electrons_per_atom": 5.8, "centre_eV": -0.64, "lower_mark_eV": -1.6, "upper_mark_eV": -0.1}, "Cl 3p": {"electrons_per_atom": 5.8, "centre_eV": -1.23, "lower_mark_eV": -1.9, "upper_mark_eV": -0.6}}, "shares_within_0.3_eV_of_the_valence_band_top_percent": {"Br 4p": 75, "Cl 3p": 22, "Sr 4d": 3}, "shares_within_0.3_eV_of_the_conduction_band_bottom_percent": {"Sr 4d": 11, "Cl 3p": 1, "the rest": 87}, "shares_of_the_highest_filled_state_percent": {"Br 4p": 61, "Cl 3p": 37, "Sr 4d": 2}, "shares_of_the_lowest_empty_state_percent": {"Sr 4d": 9, "the rest": 91}}, "ground_state": {"method": "r²SCAN+rVV10", "program": "our DFT code", "energy_above_hull_meV_per_atom": 93, "magnetic_order": "none"}, "notes_on_the_results": {"notes": ["The rest of the states lies in shells that aren't named, such as most elements' outer s, or in no orbital, as between the atoms. At the conduction-band bottom it is so large that the named shells are a poor description. Most metals' empty p shells aren't projected on, so their neighbours' counts and shares take in part of that weight."]}, "run_times": {"this_property": ["Our DFT code, r²SCAN+rVV10 single point with density of states, 2 runs (18 atoms, 48 k-points, 384-point k-mesh for the density of states): 71 to 99 s each on 16 vCPUs (Intel Xeon).", "Of these, the runs added for the analysis of the shells (methods run: r²SCAN+rVV10) used 19 vCPU-minutes.", "Of these, the runs added for the analysis of the band edges (methods run: r²SCAN+rVV10) used 26 vCPU-minutes.", "A calculation may also rest on runs that weren't added for it."]}}